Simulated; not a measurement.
{"series": "Pd adatoms on Cu(111), with a pseudomorphic cap beneath them", "what_changes": "the cap", "about": "These values are gathered from the members' own records, and the series may have further members that aren't given here. A pair of members is compared in the methods that have both. The methods disagree on it if two put it in opposite orders, each by more than any stated margin, and it's otherwise too close to tell if one is within that margin. Signs are counted likewise. A percentage is null where the mean size is within the margin. Agreement between methods doesn't show that they're right.", "quantities": [{"quantity": "barrier for hopping, in the easiest direction, in eV", "methods_and_checks": [{"for": ["none"], "about": "Plane-wave PAW in the DFT code. Sites and paths were searched on a learned potential that was corrected to each member's first method, and were converged in every semilocal one, while any hybrid's values are single points. A barrier for hopping is the highest saddle on the lowest route that was found from the adatom's lowest site to a copy of it, less that site's energy. On flat faces, mostly of metals, r²SCAN+rVV10's barriers have a median error of 26% against 87 measurements, which misses our mark of 20%."}, {"for": ["1 Pd layer"], "about": "Plane-wave PAW in the DFT code. Sites and paths were searched on a learned potential that was corrected to each member's first method, and were converged in every semilocal one, while any hybrid's values are single points. A barrier for hopping is the highest saddle on the lowest route that was found from the adatom's lowest site to a copy of it, less that site's energy. On flat faces, mostly of metals, r²SCAN+rVV10's barriers have a median error of 26% against 87 measurements, which misses our mark of 20%. No strained, capped, alloyed or partly covered metal was among them."}], "members": [{"member": "none", "r²SCAN+rVV10": 0.045, "PBEsol": 0.044, "RPBE": 0.039}, {"member": "1 Pd layer", "note": "Its own record lists a doubt, and the adatom is only metastable on the surface. A rearranged structure has an adsorption energy of -3.59 eV in r²SCAN+rVV10.", "r²SCAN+rVV10": 0.199, "PBEsol": 0.095, "RPBE": 0.056}], "agreement": {"margin": 0.02, "all methods": {"on_each_member's_sign": {"agree": 2, "disagree": 0}, "on_each_pair's_order": {"agree": 0, "disagree": 0, "too_close_to_tell": 1}}, "PBEsol against r²SCAN+rVV10": {"on_each_member's_sign": {"agree": 2, "disagree": 0}, "on_each_pair's_order": {"agree": 1, "disagree": 0}, "mean_difference": -0.0525, "mean_absolute_difference_as_percent_of_the_mean_size": 43.0, "mean_absolute_difference_in_changes_between_members_as_percent_of_their_mean_size": 66.9}, "RPBE against r²SCAN+rVV10": {"on_each_member's_sign": {"agree": 2, "disagree": 0}, "on_each_pair's_order": {"agree": 0, "disagree": 0, "too_close_to_tell": 1}, "mean_difference": -0.0745, "mean_absolute_difference_as_percent_of_the_mean_size": 61.1, "mean_absolute_difference_in_changes_between_members_as_percent_of_their_mean_size": 89.0}}}, {"quantity": "adsorption energy, in eV", "methods_and_checks": ["Plane-wave PAW in the DFT code. Sites and paths were searched on a learned potential that was corrected to each member's first method, and were converged in every semilocal one, while any hybrid's values are single points. An adsorption energy is from the clean slab and the free atom, and is negative where the atom binds. Against 26 measured adsorption energies of metal atoms, nearly all on metals, r²SCAN+rVV10's median error is 26% (0.53 eV; always guessing the measured median gives 15%), and it binds too strongly in 21. That misses our mark of 10%."], "members": [{"member": "none", "r²SCAN+rVV10": -3.548, "PBEsol": -3.473, "RPBE": -2.519}, {"member": "1 Pd layer", "note": "Its own record lists a doubt, and the adatom is only metastable on the surface. A rearranged structure has an adsorption energy of -3.59 eV in r²SCAN+rVV10.", "r²SCAN+rVV10": -3.226, "PBEsol": -3.032, "RPBE": -1.999}], "agreement": {"margin": 0.02, "all methods": {"on_each_member's_sign": {"agree": 2, "disagree": 0}, "on_each_pair's_order": {"agree": 1, "disagree": 0}}, "PBEsol against r²SCAN+rVV10": {"on_each_member's_sign": {"agree": 2, "disagree": 0}, "on_each_pair's_order": {"agree": 1, "disagree": 0}, "mean_difference": 0.135, "mean_absolute_difference_as_percent_of_the_mean_size": 4.0, "mean_absolute_difference_in_changes_between_members_as_percent_of_their_mean_size": 37.0}, "RPBE against r²SCAN+rVV10": {"on_each_member's_sign": {"agree": 2, "disagree": 0}, "on_each_pair's_order": {"agree": 1, "disagree": 0}, "mean_difference": 1.13, "mean_absolute_difference_as_percent_of_the_mean_size": 33.3, "mean_absolute_difference_in_changes_between_members_as_percent_of_their_mean_size": 61.5}}}]}